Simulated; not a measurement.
{"formula": "SrCoSbO5", "space_group": "C2/c", "property": "altermagnetism and spin splitting", "method": {"name": "r²SCAN+U (U = 2.3 eV on Co)", "program": "dft", "known_error": "Its classing of a given order agreed with a second analysis for all 137 antiferromagnets in our tests, so it is as sure as the calculated order and structure."}, "notes": ["In the calculated order, spins are opposed in all of the Co–Co pairs at 4.14 Å and in none at 5.02 Å. The real crystal's pattern can be another.", "The values leave out spin–orbit coupling.", "The remaining notes are on the crystal's structure and ground state.", "In our tests on oxides, the gap in r²SCAN with a U missed measured ones by 0.5 eV on average, and was about as often too wide as too narrow.", "r²SCAN+U can choose the wrong magnetic order, or give one to a crystal that really has none."], "structure": {"cell": {"a": 6.695, "b": 9.399, "c": 7.34, "beta": 111.77}, "sites": [["Sr", "4e", 0, 0.334, 0.25], ["Co", "4e", 0, 0.6823, 0.25], ["Sb", "4a", 0, 0, 0], ["O", "4e", 0, 0.0721, 0.25], ["O", "8f", 0.0955, 0.1951, 0.5988], ["O", "8f", 0.1908, 0.4426, 0.9256]], "relaxed_in": "r²SCAN+U (U = 2.3 eV on Co)", "starting_structure": "a calculated one from the Alexandria database"}, "values": {"is_altermagnet": false, "largest_spin_moment_within_a_sphere_μB": 2.85}, "ground_state": {"method": "r²SCAN+U", "program": "dft", "energy_above_hull_meV_per_atom": 57, "magnetic_order": "antiferromagnetic"}, "notes_on_the_results": {"notes": ["It isn't an altermagnet, since a translation takes one spin's atoms to the other's, which makes the two spins' bands the same at every k-point. None of the orders that were searched is one."]}}